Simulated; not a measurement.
{"subject": "Segregation of Mo in place of Sc to the Σ11 (113)[1-10] symmetric tilt boundary of Al3Sc (L12)", "series": ["Guests in place of Sc at the Σ11 (113)[1-10] symmetric tilt boundary of Al3Sc (L12), in which the guest changes", "Mo in place of Sc at the grain boundaries of Al3Sc (L12), in which the boundary changes"], "method": "Plane-wave PAW r²SCAN, at a cutoff of 450 eV, with no spin–orbit coupling, zero-point energy or entropy. The periodic cell has 176 sites and one guest for every 1.11 nm² of the boundary, 10.0 Å from its images. Its size is fixed, and its second boundary, whose atoms are held, is 13.8 Å away. The learned potential PET-MAD proposed forms at the boundary from 34 starts. r²SCAN relaxed 4 of those forms, mostly the likeliest to be lowest. The perfect crystal, in a cell of 108 sites, was searched likewise. Throughout, the perfect crystal included, the guest replaces one Sc atom. It may prefer another sort of site, which isn't compared here. A guest beside a vacancy wasn't tried, and a large one may lie lower there. Relaxations ran to 0.015 eV/Å, looser than the program's default, on 4 k-points with a Gaussian smearing of 0.25 eV. Each energy is a single point on 18 k-points, at a smearing of 0.15 eV, with a search for lower electronic states, extrapolated to no smearing. In those the program solves a few k-points and interpolates to the rest, which isn't its default, and the search's trials take a coarser mesh. The other cells' meshes are about as dense. The other methods are such single points on r²SCAN's lowest structures, scaled to their own volume of Al3Sc: PBEsol (300 eV, lengths × 0.9961) and RPBE (300 eV, lengths × 1.0128). Neighbours are an element's atoms up to 1.25 times as far as its nearest. A segregation energy is a form's energy less that of the guest's lowest form in the perfect crystal, so a negative one means that the boundary binds it. Whether the guest would dissolve or precipitate isn't tested.", "known_errors": "In our tests on 6 cases in conducting compounds, twice the area moved the lowest segregation energy by 0.03 eV on average (3% of the mean size, and at most 0.05 eV), and the change in the work of separation by 0.02 eV on average (2% of the mean size, and at most 0.03 eV). Harder searches on other potentials found a form over 0.05 eV lower, in the bulk or at the boundary, in 1 of 20 random cases, and on the faces in 1 of 20. The wider cells were of NiAl, RuAl and TiN, the searches were in those, ZrN and TaN, and neither had a silicide or an antisite.", "lab_check": "Too few measurements could be compared to pass or fail our segregation energies in conducting compounds. Against the only one, a loosely measured free energy in NiAl, r²SCAN bound the guest too strongly, by 438% of the measured size.", "clean_boundary": {"method": "r²SCAN", "crystal": "L12", "sigma": 11, "disorientation_deg": 50.48, "energy_J_m2": 0.538, "excess_volume_A": 0.29, "work_of_separation_J_m2": 2.57, "roomiest_hole_radius_A": 2.23, "roomiest_hole_radius_in_the_bulk_A": 2.04, "repeat_in_coincidence_cells": 1, "found_by": "A search of 1,468 trials on interatomic potentials, ranked by the learned PET-MAD, varied the grains' slide, the boundary's number of atoms and its repeat, at the crystal's composition. r²SCAN relaxed the lowest candidates, and this is the lowest of those that ended soundly, or the simplest that ties with it."}, "in_the_perfect_crystal": [{"form": "in place of Sc", "r²SCAN": {"site_without_the_guest": {"neighbours": "12 Al at a mean 2.89 Å", "Voronoi_volume_A3": 17.1}, "guest_to_neighbours_A": {"Al": [2.84, 2.84, 2.84, 2.84, 2.84, 2.84, 2.84, 2.84, 2.84, 2.84, 2.84, 2.84]}, "guest_Voronoi_volume_A3": 16.2, "largest_move_of_the_host_A": 0.05, "guest_Bader_charge_e": -1.25}}], "at_the_boundary": [{"form": "in place of Sc, 1.5 Å from the plane", "such_places_per_nm2": 3.61, "r²SCAN": {"site_without_the_guest": {"neighbours": "10 Al at a mean 2.91 Å and 1 Sc at a mean 2.94 Å", "Voronoi_volume_A3": 18.3}, "guest_to_neighbours_A": {"Al": [2.65, 2.65, 2.7, 2.76, 2.76, 2.8, 2.8, 3.01, 3.01, 3.16], "Sc": [2.95]}, "guest_Voronoi_volume_A3": 16.7, "largest_move_of_the_host_A": 0.17, "guest_Bader_charge_e": -1.88, "segregation_energy_eV": -0.83}}, {"form": "in place of Sc, 2.6 Å from the plane", "such_places_per_nm2": 3.61, "r²SCAN": {"site_without_the_guest": {"neighbours": "12 Al at a mean 2.90 Å", "Voronoi_volume_A3": 17.3}, "guest_to_neighbours_A": {"Al": [2.81, 2.81, 2.81, 2.82, 2.82, 2.83, 2.84, 2.84, 2.84, 2.85, 2.98, 2.98]}, "guest_Voronoi_volume_A3": 16.4, "largest_move_of_the_host_A": 0.06, "guest_Bader_charge_e": -1.25, "segregation_energy_eV": -0.36}}, {"form": "in place of Sc, 3.8 Å from the plane (the tightest site)", "such_places_per_nm2": 3.61, "r²SCAN": {"site_without_the_guest": {"neighbours": "12 Al at a mean 2.89 Å", "Voronoi_volume_A3": 17.1}, "guest_to_neighbours_A": {"Al": [2.82, 2.83, 2.83, 2.84, 2.84, 2.84, 2.85, 2.85, 2.85, 2.86, 2.86, 2.86]}, "guest_Voronoi_volume_A3": 16.3, "largest_move_of_the_host_A": 0.06, "guest_Bader_charge_e": -1.32, "segregation_energy_eV": -0.21}}, {"form": "in place of Sc, on the plane (the roomiest site)", "such_places_per_nm2": 1.81, "r²SCAN": {"site_without_the_guest": {"neighbours": "12 Al at a mean 2.95 Å", "Voronoi_volume_A3": 18.6}, "guest_to_neighbours_A": {"Al": [2.81, 2.82, 2.86, 2.86, 2.88, 2.88, 2.88, 2.89, 2.94, 2.94, 2.95, 2.96]}, "guest_Voronoi_volume_A3": 17.3, "largest_move_of_the_host_A": 0.08, "guest_Bader_charge_e": -0.92, "segregation_energy_eV": 0.3}}], "lowest_form": {"segregation_energy_eV": {"r²SCAN": -0.83, "PBEsol": -0.76, "RPBE": -0.75}, "agreement": "The methods agree on the sign. In r²SCAN, PBEsol and RPBE the boundary binds the guest. They span 0.08 eV, or 10% of the largest."}, "cohesion": {"method": "The cell is parted at the weakest cut that was found for the clean boundary (others may be as weak) by 13 Å of vacuum, with a dipole correction, and relaxed. The change in the work of separation is the guest's energy on the faces less that in its lowest form at the boundary (Rice and Wang's measure), so a positive one strengthens it and a negative one embrittles it. This is ideal brittle parting, with no plasticity, and it matters only as far as the guest gathers there. r²SCAN relaxed 3 of the potential's forms on the faces.", "lab_check": "Too few measurements could be compared to pass or fail our changes to cohesion in conducting compounds. r²SCAN had the right sign for 0 of 2 guests that mechanical tests find to strengthen NiAl's boundaries, or for 2 of 2 with the guest left where the cut finds it. No other compound was checked.", "with_the_guest_in_its_lowest_form_on_or_just_under_either_face": {"form": "in place of Sc, 2.8 Å beneath the outermost plane of a face that ends in Al and Sc", "r²SCAN": {"site_without_the_guest": {"neighbours": "12 Al at a mean 2.89 Å", "Voronoi_volume_A3": 17.0}, "guest_to_neighbours_A": {"Al": [2.66, 2.66, 2.7, 2.78, 2.79, 2.8, 2.8, 2.89, 2.9, 2.99, 3.01, 3.02]}, "guest_Voronoi_volume_A3": 15.9, "largest_move_of_the_host_A": 0.21, "guest_Bader_charge_e": -1.8, "change_in_work_function_eV": 0.11, "segregation_energy_eV": -0.61}, "change_in_work_of_separation_eV_per_guest": {"r²SCAN": 0.21, "PBEsol": 0.2, "RPBE": 0.17}, "at_this_coverage": {"r²SCAN": {"J_m2": 0.03, "percent_of_the_clean_work": 1.2}}, "agreement": "The methods agree on the sign. In r²SCAN, PBEsol and RPBE it raises the work of separation of the boundary. They span 0.04 eV, or 19% of the largest."}, "with_the_guest_left_where_that_cut_finds_it": "That cut misses the guest, which stays 1.5 Å under a face."}, "structure": {"about": "The lowest form at the boundary, relaxed in r²SCAN, in Å, from the guest outwards. The boundary is normal to z.", "cell": [[11.559, 0.0, 0.0], [-2.89, 9.584, 0.0], [0.0, 0.0, 27.679]], "atoms": "Mo 0.00 0.00 0.00; Al -1.43 -0.38 -2.20; Al 1.43 -0.38 -2.20; Al 0.00 -2.56 -0.89; Al 1.41 2.20 -0.88; Al -1.41 2.20 -0.89; Al -2.78 0.04 0.32; Al 2.78 0.04 0.32; Sc 0.00 0.09 2.94; Al -1.46 -2.09 1.59; Al 1.46 -2.09 1.59; Al 0.00 2.72 1.61; Sc 0.00 1.80 -3.41; Sc -2.89 -2.54 -0.98; Sc 2.89 -2.55 -0.97; Al -2.92 0.10 3.07; Al 2.92 0.09 3.07; Sc -2.89 2.64 1.64; Sc 2.90 2.65 1.65; Al 0.00 -0.82 -4.66; Al 1.44 -3.01 -3.42; Al -1.44 -3.01 -3.42; Al 2.89 1.78 -3.40; Al -2.89 1.79 -3.40; Al -4.31 -0.38 -2.19; Al 4.32 -0.38 -2.19; Al 0.00 -2.56 4.14; Al 0.00 4.39 -2.14; Al -1.44 -4.69 0.29; Al 1.46 -4.70 0.30; Al -4.30 2.25 -0.91; Al 4.30 2.25 -0.90; Al 1.44 2.28 4.16; Al -1.44 2.28 4.17; Al 4.28 -2.09 1.63; Al -4.28 -2.09 1.63; Sc -2.88 -0.83 -4.65; Sc 2.89 -0.83 -4.64; Al 1.43 -0.36 5.45; Al -1.43 -0.36 5.45; Sc 2.88 4.38 -2.18; Sc -2.87 4.41 -2.17; Sc -2.88 -2.51 4.24; Sc 2.88 -2.51 4.24; Al 1.45 -4.69 2.99; Al -1.46 -4.69 2.99; Sc -5.78 0.06 0.18; Al -1.44 1.36 -5.89; Al 1.44 1.36 -5.89; Al -1.44 3.96 -4.65; Al 1.44 3.96 -4.66; Al -4.34 -3.01 -3.42; Al 4.34 -3.01 -3.42; Al 4.31 -4.72 0.29; Al -4.33 -4.70 0.28; Al 5.78 -2.59 -0.92; Al -4.33 2.29 4.19; Al 4.34 2.29 4.19; Sc -5.78 0.08 3.11; Al -5.78 2.76 1.64; Sc 0.00 -3.44 -5.88; Sc 0.00 1.82 6.67; Sc -5.78 1.79 -3.37; Al -4.33 -0.37 5.49; Al 4.33 -0.37 5.49; Al 0.00 4.42 5.43; Al -4.31 -4.68 2.99; Al 4.33 -4.67 2.98; Al -1.45 -1.26 -7.12; Al 1.45 -1.26 -7.12; Al -2.89 -3.44 -5.87; Al 2.89 -3.44 -5.88; Al -4.33 1.36 -5.88; Al 4.34 1.36 -5.88; Al 1.44 -2.98 6.69; Al -1.44 -2.98 6.69; Al 5.78 -0.82 -4.65; Al -4.33 3.96 -4.65; Al -2.89 1.81 6.67; Al 4.34 3.96 -4.65; Al 2.89 1.80 6.67; Al -5.78 4.40 -2.16; Al 5.78 -2.58 4.19; Sc 2.89 4.42 5.46; Sc -2.89 4.43 5.45; Al 0.00 -0.80 7.93; Sc 0.00 3.53 -7.15; Al -4.33 -1.26 -7.12; Al 4.33 -1.26 -7.12; Al 0.00 0.92 -8.39; Al -2.89 3.53 -7.14; Al 2.89 3.53 -7.14; Sc -2.88 -0.80 7.93; Sc 2.89 -0.81 7.93; Al -4.34 -2.98 6.69; Al 4.34 -2.98 6.69; Sc -2.89 0.92 -8.36; Sc 2.89 0.92 -8.36; Sc 5.78 -3.44 -5.88; Al -1.44 3.98 7.93; Al 1.45 3.98 7.93; Sc -5.78 1.81 6.68; Al -5.78 4.43 5.45; Al -1.44 -3.87 -8.34; Al 1.44 -3.87 -8.34; Al -1.44 1.38 9.16; Al 1.45 1.37 9.17; Sc 0.00 -1.72 -9.58; Sc 0.00 -3.42 9.16; Sc -5.78 3.53 -7.15; Al 5.78 -0.80 7.95; Al -4.33 3.98 7.93; Al 4.34 3.98 7.94; Al -4.34 -3.87 -8.34; Al 4.34 -3.87 -8.34; Al -2.89 -3.43 9.15; Al 2.89 -3.43 9.16; Al -2.89 -1.66 -9.64; Al 2.89 -1.66 -9.64; Al -1.45 3.06 -9.64; Al 1.46 3.06 -9.64; Al -5.78 0.92 -8.38; Al -4.33 1.38 9.17; Al 4.34 1.37 9.17; Al -1.44 -1.24 10.40; Al 1.45 -1.24 10.40; Al -1.43 0.45 -10.84; Al 1.44 0.45 -10.84; Al -4.32 3.06 -9.64; Al 4.33 3.06 -9.64; Sc 0.00 3.54 10.43; Sc 5.78 -1.71 -9.58; Al -4.33 -1.24 10.40; Al 4.33 -1.24 10.40; Sc 5.78 -3.42 9.17; Al -2.89 3.55 10.42; Al 2.89 3.55 10.42; Al 0.00 -4.31 -10.81; Al -4.34 0.45 -10.84; Al 4.35 0.45 -10.84; Al 0.00 0.93 11.66; Sc -2.89 -4.31 -10.73; Sc 2.89 -4.31 -10.73; Sc -2.89 0.93 11.64; Sc 2.89 0.93 11.64; Al -1.44 -3.86 11.62; Al 1.44 -3.86 11.62; Sc -5.78 3.54 10.43; Al -1.41 -2.14 -12.20; Al 1.41 -2.14 -12.20; Al 0.00 2.58 -12.20; Sc -2.89 2.71 -12.20; Sc 2.89 2.71 -12.20; Sc 0.00 -1.71 12.86; Al -4.33 -3.86 11.62; Al 4.34 -3.86 11.62; Al 5.78 -4.31 -10.81; Al -5.78 0.93 11.66; Al -4.37 -2.14 -12.20; Al 4.37 -2.14 -12.20; Al -2.89 -1.66 12.92; Al 2.89 -1.66 12.92; Al -1.45 3.07 12.92; Al 1.46 3.07 12.92; Al -1.43 0.45 -13.55; Al 1.44 0.45 -13.55; Al -5.78 2.58 -12.20; Al -4.32 3.07 12.92; Al 4.33 3.07 12.92; Sc 5.78 -1.71 12.86; Al -4.34 0.45 -13.55; Al 4.35 0.45 -13.55; Al 0.00 -4.31 -13.58; Sc -2.89 -4.31 -13.67; Sc 2.89 -4.31 -13.67; Al 5.78 -4.31 -13.58"}, "run_times": ["relaxations with the learned potential PET-MAD, which propose the guest's sites, 3 runs (108 to 176 atoms): 49 to 175 s each on 16 vCPUs (AMD EPYC, Intel Xeon).", "r²SCAN relaxation, 13 runs (108 to 176 atoms): 72 to 831 s each on 8 vCPUs (AMD EPYC, AMD EPYC 9755, Intel Xeon, Intel Xeon 6975P-C).", "r²SCAN single point, with a search for lower electronic states, in the DFT code, 2 runs (108 atoms): 221 to 435 s each on 8 vCPUs (AMD EPYC, Intel Xeon).", "PBEsol stresses of the perfect crystal, for its lattice, in the DFT code (4 atoms): 5 s on 16 vCPUs (AMD EPYC).", "PBEsol single point, with a search for lower electronic states, in the DFT code, 2 runs (108 atoms): 88 to 131 s each on 8 vCPUs (AMD EPYC).", "RPBE stresses of the perfect crystal, for its lattice, in the DFT code (4 atoms): 5 s on 16 vCPUs (AMD EPYC).", "RPBE single point, with a search for lower electronic states, in the DFT code, 2 runs (108 atoms): 125 to 130 s each on 8 vCPUs (AMD EPYC).", "r²SCAN single point, with a search for lower electronic states, in the DFT code, 5 runs (176 atoms): 905 to 2,136 s each on 16 vCPUs (AMD EPYC, Intel Xeon).", "PBEsol single point, with a search for lower electronic states, in the DFT code, 4 runs (176 atoms): 24 to 30 s each on one H100.", "PBEsol single point, with a search for lower electronic states, in the DFT code (176 atoms): 333 s on 16 vCPUs (AMD EPYC 9755).", "RPBE single point, with a search for lower electronic states, in the DFT code, 4 runs (176 atoms): 24 to 28 s each on one H100.", "RPBE single point, with a search for lower electronic states, in the DFT code (176 atoms): 324 s on 16 vCPUs (Intel Xeon 6975P-C).", "r²SCAN single point, with a search for lower electronic states, in the DFT code, in which at least one calculation stopped for want of memory: 125 s on 16 vCPUs (AMD EPYC).", "r²SCAN single point, with a search for lower electronic states, in the DFT code, 3 runs (176 atoms): 58 to 70 s each on one H100."]}